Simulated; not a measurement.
{"formula": "La4Cu6MnS10", "space_group": "P-1", "property": "each d shell's own U and V, and the gap and moments with them", "method": {"name": "linear response for U and V, starting from the crystal as relaxed in r²SCAN", "program": "dft", "settings": {"element": "Mn"}, "run_in": "PBEsol+U+V", "as_run": ["The DFT code calculated U and V by linear response in PBEsol, in the ground state's magnetic order and with no atom moved, and repeated that until they were self-consistent."], "by_quantity": ["band gap, spin moment of Mn: PBEsol with its own U and V"], "in_general": "U, the repulsion within a d shell, and V, that with the ligands' p shells, come from their occupations' response to shifted levels, self-consistently in PBEsol, on the ground state's structure and magnetic order. A U belongs to its functional and orbitals, here the 2+ ions'. Gaps missed measured ones by 0.7 eV on average. A 3d oxide's valence top can be falsely O p, as in LiCoO₂. The DFT code calculates the states, their responses and each U and V. Our own scripts take means, gaps and orbitals' shares from its outputs, and the middle of any V that it gives only as a range.", "caveats": ["U and V are calculated, but the orbitals on which they act were chosen here partly for giving gaps nearer to some measured ones, perhaps including this crystal's."]}, "notes": ["The DFT code calculated U and V by linear response in PBEsol, in the ground state's magnetic order and with no atom moved, and repeated that until they were self-consistent."], "values": {"mean_U_by_linear_response_in_eV": 5.77, "mean_V_to_the_ligands_by_linear_response_in_eV": 0.29, "band_gap_by_PBEsol+U+V_in_eV": 1.52, "largest_moment_of_an_atom_by_PBEsol+U+V_in_μB": 4.47, "d_share_of_the_valence-band_top_by_PBEsol+U+V_in_%": 44}, "structure": {"cell": {"a": 6.604, "b": 7.301, "c": 8.822, "alpha": 83.56, "beta": 74.3, "gamma": 89.86}, "sites": [["La", "2i", 0.2234, 0.426, 0.6722], ["La", "2i", 0.4421, 0.0899, 0.2523], ["Cu", "2i", 0.057, 0.8391, 0.5492], ["Cu", "2i", 0.1671, 0.4041, 0.0734], ["Cu", "2i", 0.2764, 0.7039, 0.1543], ["Mn", "1a", 0, 0, 0], ["S", "2i", 0.0293, 0.9142, 0.283], ["S", "2i", 0.1802, 0.4069, 0.3315], ["S", "2i", 0.1804, 0.6924, 0.9187], ["S", "2i", 0.372, 0.2056, 0.9258], ["S", "2i", 0.41, 0.7707, 0.4997]], "relaxed_in": "r²SCAN", "starting_structure": "a measured one from the Crystallography Open Database"}, "notes_on_the_results": {"notes": ["U: Mn 5.77 eV. V: Mn–S 0.37 eV at 2.56 Å and 0.22 eV at 2.76 Å, with 0.29 eV at lengths between.", "The d shell is full on Cu1, Cu2 and Cu3, which get no U, since a full shell barely responds.", "Raising the d levels of one Mn atom drives electrons out of its shell at 0.0697 per eV with the potential held, and at 0.0501 once the other electrons have responded. U is roughly the difference of those two rates' reciprocals.", "Occupations of the natural d orbitals, out of 1: Mn, 5.18 electrons, majority 0.99 × 5 and minority 0.09, 0.06, 0.02 × 3.", "Band gap: U and V give 1.52 eV, the same U alone gives 1.52 eV, and plain PBEsol gives 1.18 eV.", "Moments within atomic spheres, with U and V, with the same U alone and with neither, in turn: Mn 4.47, 4.48 and 4.16 μB.", "Within 0.3 eV of the k-mesh's band edges, the valence band is 47% S p and 44% Cu d, and the conduction band 6% S p, 6% Cu d and 87% other orbitals. Here d is counted on the 2+ ions' orbitals, and the other orbitals are all the rest, such as s bands and the other cations' empty shells."]}, "run_times": {"this_calculation": ["PBEsol+U+V self-consistent Hubbard parameters by DFPT with ground states and bands (42 atoms, 4 k-points, 2-point q-mesh, spin-polarised): 22 min on 60 vCPUs (AMD EPYC)."]}}